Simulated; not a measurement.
{"formula": "PbVO3", "space_group": "P4mm", "property": "band gap", "method": {"name": "HSE06, without phonons or spin–orbit coupling, but for the values that name the coupling", "program": "dft", "known_error": "In our tests on seven magnetic oxides of Ti or V, HSE06's gap was 0.9 to 2.2 eV wider than the measured one."}, "notes": ["Whether the gap is direct is judged in the zone of the magnetic cell, which is twice as large as the crystal's primitive cell and folds its bands.", "Excitations within a partly filled d shell can absorb light far below this gap.", "That is with the moments along c, and is only an estimate, since a magnet's band edges may be other states in the two methods.", "The remaining notes are on the crystal's structure and ground state.", "The measured crystal that matches it was made under high pressure, and may be only metastable at normal pressure.", "r²SCAN+U can choose the wrong magnetic order, or give one to a crystal that really has none.", "A U can give moments to a compound with one d electron that really has none, as it does the metal SrVO₃, and VO₂, whose ions really pair."], "values": {"band_gap_eV": 3.19, "gap_type": "indirect", "least_direct_gap_eV": 3.33, "band_gap_with_spin_orbit_eV": 3.12, "sizes_of_the_largest_moments_within_atomic_spheres_μB": {"V": 0.71}}, "structure": {"cell": {"a": 3.79, "c": 4.771}, "sites": [["Pb", "1a", 0, 0, 0], ["V", "1b", 0.5, 0.5, 0.4317], ["O", "1b", 0.5, 0.5, 0.7766], ["O", "2c", 0.5, 0, 0.3068]], "relaxed_in": "r²SCAN+U (U = 1 eV on V)", "starting_structure": "a measured one from the Crystallography Open Database"}, "ground_state": {"method": "r²SCAN+U", "program": "dft", "energy_above_hull_meV_per_atom": 15, "band_gap_eV": 1.7, "band_gap_with_spin_orbit_eV": 1.63, "magnetic_order": "antiferromagnetic"}, "notes_on_the_results": {"notes": ["The gap with spin–orbit coupling is HSE06's, less the 0.07 eV that the coupling takes from the gap in r²SCAN+U on this structure."]}, "run_times": {"this_property": ["HSE06 single point with band energies (10 atoms, 75 k-points, bands at 7 k-points, spin-polarised): 54 s on 16 vCPUs (Intel Xeon)."]}}